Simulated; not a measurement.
{"formula": "Al5C3N", "space_group": "P6_3/mmc", "property": "point defect", "of": {"defect": "Si on Al's site", "site": ["Al", "4e", 0, 0, 0.1541]}, "method": {"name": "HSE06 supercell at one k-point, with the atoms held where r²SCAN left them after a search in PBEsol, and corrected for its size", "program": "VASP 6.6.1, with our DFT code for the band gap and the permittivities, and pydefect 0.10.1 for the correction", "known_error": "Twenty donors' levels were 0.13 eV from measured ones on average, but the eight deeper than 0.1 eV were 0.3 off and the worst 1.2."}, "notes": ["The remaining notes are on the crystal's structure and ground state.", "A measured crystal that otherwise matches it is reported with a distortion to a lower symmetry, which the calculated one lacks.", "The gap in r²SCAN is typically 20 to 30% too narrow, by our tests."], "caution": "Some of these results are doubtful; see the notes after them.", "values": {"stable_charges": null, "transition_levels": null}, "structure": {"cell": {"a": 3.328, "c": 20.806}, "sites": [["Al", "2c", "1/3", "2/3", 0.25], ["Al", "4e", 0, 0, 0.1541], ["Al", "4f", "1/3", "2/3", 0.0479], ["C", "2a", 0, 0, 0], ["C", "4f", "1/3", "2/3", 0.14], ["N", "2b", 0, 0, 0.25]], "relaxed_in": "r²SCAN", "starting_structure": "a measured one from the Crystallography Open Database"}, "ground_state": {"method": "r²SCAN", "program": "our DFT code", "energy_above_hull_meV_per_atom": 47, "magnetic_order": "none"}, "notes_on_the_results": {"notes": ["Charges from +1 to −1 were calculated, in a supercell of 126 atoms whose images lie 8.8 Å apart. There, at one mean-value k-point, away from Γ, VASP relaxed ten defect structures with PBEsol, and then, with r²SCAN, the best at each charge that the defect held. A relaxation stops, often at its first step in the second functional, once it is predicted to gain under 4 meV more in the first or 8 meV in the second, and that gain is counted. One that runs out of steps may have up to 50 meV left. The size correction (after Kumagai and Oba) uses a static permittivity of 14 to 25 by axis. Of three sites it is on the one that is lowest at a charge of +1, by 1.39 and 2.01 eV in PBEsol. Its other charges were started only there, and on another site its levels may differ.", "VASP then ran HSE06 on two of the defect's structures and on the perfect cell, with the atoms held. Those are the states that were stable in r²SCAN or might become so, and the hybrid hasn't tested any other charge. The valence-band top is the perfect cell's highest level, moved by r²SCAN's step from its k-point to the true top, and the gap of 2.3 eV is HSE06's by our DFT code.", "Its levels in HSE06 aren't settled, since not every run finished soundly.", "Counting from the valence-band top, the study from r²SCAN's energies, in the same gap, has (+1/0) shallow, about 0.017 eV from the conduction-band bottom by a hydrogen-like model.", "These further numbers aren't settled. HSE06 has only a state at a charge of +1, and so no level.", "The remaining notes are on the crystal's structure and ground state.", "The crystal's relaxation began in space group P6_3mc with 18 atoms in the primitive cell, and ended within 0.03 Å of the higher symmetry of space group P6_3/mmc."]}, "run_times": {"this_property": ["Our DFT code, r²SCAN single point (18 atoms, 98 k-points): 6 s on 4 vCPUs (AMD EPYC).", "Our DFT code, HSE06 single point with band energies (18 atoms, 98 k-points, bands at 1 k-point): 44 s on 16 vCPUs (AMD EPYC).", "Our DFT code, r²SCAN single point with band energies (18 atoms, 162 k-points, bands at 4 k-points): 10 s on 4 vCPUs (AMD EPYC).", "Our DFT code, r²SCAN DFPT Γ-point phonons, permittivity and Born charges with their ground state (18 atoms, 128 k-points, further k-points of its own for the field's response): 25 s on 16 vCPUs (AMD EPYC).", "pydefect, finite-size charge corrections, 10 runs: 2 to 3 s each on 4 vCPUs, summing to 21 s.", "Its runs, timed or not, include those on the perfect crystal, and the semilocal search for the defect's structures."]}}